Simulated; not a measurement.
{"step": "SiBr2N(CH3)2* → SiBrN(CH3)2* + Br*", "face": "hexagonal MoSi₂(10-11)", "about": "Part of a network of reactions for the thermal atomic layer deposition of MoSi2 on itself. The slab was cut from the crystal at rev-vdW-DF2's lattice (a = 4.612, c = 6.600 Å), and is 6.8 Å thick, with its lowest 45% of atoms held and Si outermost. In rev-vdW-DF2 it had the lowest surface energy, by only 0.7%, of 24 endings of 6 low-index faces that aren't polar, each in its smallest cell, at chemical potentials midway between those of the film's equilibria with its two neighbouring solids. In rev-vdW-DF2's tests of this slab with Cl, CO and an adatom, a finer k-mesh than the energies' moved an energy of adsorption by up to 0.02 eV (1.5%), a wider cell (where the site was the same) by 0.02 eV (1.3%), and more held layers by 0.03 eV (2.0%), where the percentages are of those energies' mean size. The solid MoSi2 of a cycle's reactions is the usual form, against which this one's static energy is +0.028 eV an atom in rev-vdW-DF2. The film is taken to be this form of the crystal, though it may grow in another, or be amorphous.", "method": "Plane-wave PAW DFT in our DFT code. rev-vdW-DF2 made the structures and vibrations, from starts that learned potentials proposed, and r²SCAN+rVV10, optB88-vdW and RPBE are single points on those structures. optB88-vdW is close kin to rev-vdW-DF2, so their agreement shows little, and RPBE has no dispersion, so it binds large fragments too weakly. A star marks what is adsorbed. Each fragment is alone in its cell on a clean face, where a film that grows is crowded and rough. Energies are electronic, with no zero-point energy unless they say so. The slab is Mo18Si42, with its lowest 27 atoms held, in a cell of 1.07 nm² by 25 Å, with a dipole correction. Its k-mesh is 2×2 shifted for structures and 3×3 for energies, which are extrapolated from a Gaussian smearing of 0.2 eV. Each energy had a search for lower electronic states. rev-vdW-DF2's also tested for a magnet, and the other methods have spin only where it found one. Wavenumbers are with the slab held still, so by the reduced mass the stretch of a bond to one of its atoms is too low, by up to about half where that atom is much the lighter. Reactants and products are each at their lowest found, and apart, from runs that aren't among those timed here. Atoms count as bonded within 1.22 times the sum of their covalent radii plus 0.1 Å, and hollows of different stacking aren't told apart.", "search": "The learned potential PET-MAD began 18 scans and 40 guesses with the bonds half made, and refined the lowest, which it also tried at 24 other places. Another learned potential climbed from 32 copies of the lowest tops. DFT tried 2 of the lowest paths, and a lower one may exist. Moves between sites and conformers are taken to be faster than the step. One calculator jumped between all these structures, which is the likely cause of any warning on its trajectory's energy.", "known_errors": ["Against 15 barriers of small molecules on Ru, Rh, Ir and NiAl, derived from measurements (three are those of functionals that match molecular beams, one of them RPBE), the mean absolute error was 0.41 eV (46% of the mean size) in rev-vdW-DF2, 0.50 (55%) in r²SCAN+rVV10, 0.35 (39%) in optB88-vdW and 0.16 (18%) in RPBE. On average rev-vdW-DF2 put the 7 from the gas 0.56 eV (77%) too low, the 5 splittings on the surface 0.29 eV (31%) too low and the 3 recombinations 0.28 eV (22%) too high. In rev-vdW-DF2, 29 differences between them of over 0.2 eV (0.87 on average) were 58% off, and 86% had the right sign. So rev-vdW-DF2 missed our pass mark (0.2 eV and 25%, with differences under 50% off and 85% right in sign). RPBE met it. Trends between faces are barely tested. No measured case had a halogen, a precursor or a large ligand, or was on Mo or a silicide.", "A random 162 steps were searched again on PET-MAD alone, about three times as hard and from another seed. In rev-vdW-DF2 its top was over 0.1 eV lower (about 14% of a typical barrier) in 24, and that much higher in 11. Only 10 of the lower ones were converged saddles that lead to the products, and those were at most 0.5 eV lower.", "As a test of the program alone, VASP made r²SCAN+rVV10 single points on the same structures for 1099 steps of smaller fragments without spin. Its barriers differed from our DFT code's by a mean 0.004 eV (0.6% of their mean size), and by at most 0.03."], "outcome": "The top is a saddle that was converged on DFT's forces, with a negative curvature along its mode. DFT relaxations from its two sides gave the structures before and after it. Those could stop at 0.05 eV/Å, so either may be a shelf and no true minimum.", "top_above_the_reactants_eV": {"rev-vdW-DF2": 0.15, "r²SCAN+rVV10": 0.18, "optB88-vdW": 0.16, "RPBE": 0.18, "range": "0.03 eV, 18% of their mean size (0.03 eV without RPBE)"}, "reaction_energy_eV": {"rev-vdW-DF2": -0.79, "r²SCAN+rVV10": -0.89, "optB88-vdW": -0.69, "RPBE": -0.63, "range": "0.26 eV, 35% of their mean size (0.20 eV without RPBE)", "signs": "agree"}, "rates": {"about": "By transition-state theory, at kT/h over the highest in free energy of the top and the two sides, with no tunnelling, diffusion or count of equivalent paths. Where two fragments meet, a constant is per site, and is to be multiplied by both coverages. The adsorbate's atoms vibrate harmonically on a rigid slab, with imaginary modes and those under 50 cm⁻¹ raised to that, which understates the entropy of what is loosely bound.", "°C": [200, 300, 400], "forward": {"rev-vdW-DF2_zero_point_change_to_the_top_eV": -0.02, "rev-vdW-DF2_prefactor_over_the_top_at_300_°C_per_s": "5.7e+12", "log10_rate_constant_per_s": {"rev-vdW-DF2": [11.3, 11.6, 11.8], "r²SCAN+rVV10": [11.0, 11.3, 11.5], "optB88-vdW": [11.2, 11.5, 11.7], "RPBE": [11.0, 11.3, 11.5], "range": [0.3, 0.3, 0.3], "range_without_RPBE": [0.3, 0.3, 0.3]}}, "backward": {"rev-vdW-DF2_zero_point_change_to_the_top_eV": -0.01, "rev-vdW-DF2_prefactor_over_the_top_at_300_°C_per_s": "7.5e+12", "log10_rate_constant_per_s": {"rev-vdW-DF2": [3.0, 4.7, 5.9], "r²SCAN+rVV10": [1.6, 3.5, 4.9], "optB88-vdW": [3.9, 5.5, 6.6], "RPBE": [4.2, 5.8, 6.8], "range": [2.6, 2.3, 1.9], "range_without_RPBE": [2.3, 2.0, 1.7]}}}, "in_rev-vdW-DF2": {"apart": {"SiBr2N(CH3)2*": "N to 1 Si; Si to 1 Mo and 1 Si", "Br*": "Br to 1 Mo and 1 Si", "SiBrN(CH3)2*": "N to 1 Si; Si to 2 Mo and 3 Si"}, "along_the_path": {"before": {"eV_against_the_top_on_the_structures_mesh": -0.15, "parting_Si10–Br11_Å": 2.34, "bonded": "N to 1 Si; Si to 1 Mo and 1 Si"}, "top": {"eV_against_the_top_on_the_structures_mesh": 0.0, "parting_Si10–Br11_Å": 2.86, "bonded": "N to 1 Si; Si to 1 Mo and 1 Si; Br to 1 Si"}, "after": {"eV_against_the_top_on_the_structures_mesh": -0.48, "parting_Si10–Br11_Å": 4.65, "bonded": "N to 1 Si; Si to 1 Mo and 2 Si; Br to 1 Si"}}, "at_the_top": {"bonds_to_the_slab_Å": {"N5–Si(s)": [2.06], "Si10–Mo(s)": [2.4], "Si10–Si(s)": [2.72], "Br11–Si(s)": [2.55]}, "own_bonds_Å": {"C1–N5": 1.49, "N5–C6": 1.49, "N5–Si10": 1.91, "Si10–Br11": 2.86, "Si10–Br12": 2.26}, "bader_charge_e": -0.62, "bader_charges_e": {"C1": 0.27, "N5": -1.45, "C6": 0.26, "Si10": 1.27, "Br11": -0.52, "Br12": -0.64}, "work_function_eV": {"clean": 5.07, "with_it": 4.48}, "d_band_centre_of_the_bonded_atoms_when_clean_eV": -0.1, "largest_move_of_a_slab_atom_Å": 0.25, "wavenumbers_cm-1": "75i 42 51 66 91 117 126 164 185 194 208 220 306 328 386 434 490 542 864 977 1064 1078 1134 1185 1377 1408 1411 1422 1437 1446 2926 2929 2998 3007 3018 3059", "structure_Å": "C1 0.00 0.00 2.50; H2 1.10 -0.01 2.53; H3 -0.39 0.20 3.51; H4 -0.37 -0.97 2.16; N5 -0.45 1.10 1.59; C6 0.18 2.33 2.16; H7 1.26 2.17 2.20; H8 -0.02 3.20 1.53; H9 -0.22 2.52 3.17; Si10 -2.31 1.21 1.19; Br11 -2.90 -1.51 1.86; Br12 -3.16 1.92 3.16; Si(s) -0.15 0.94 -0.44; Mo(s) -2.66 1.70 -1.14; Si(s) -3.34 -2.31 -0.52"}}, "notes_on_the_results": {"doubts": ["Br* moves an atom of the slab by 0.8 Å, so it doesn't simply lie on the face as that was cut."]}, "run_times": ["a search for a fragment's poses with the learned potential PET-MAD (72 atoms): 597 s on 16 vCPUs (AMD EPYC).", "a search for a step's saddles with the learned potential PET-MAD (72 atoms): 257 s on 16 vCPUs (AMD EPYC).", "rev-vdW-DF2 search for a saddle and its ends in our DFT code, with the learned potential PET-MAD choosing the steps (72 atoms): 1,445 s on 16 vCPUs (Intel Xeon).", "rev-vdW-DF2 relaxation of a slab in our DFT code (60 atoms): 35 s on 16 vCPUs (Intel Xeon).", "rev-vdW-DF2 single point on a slab in our DFT code, with a search for lower electronic states, 3 runs (60 to 72 atoms): 21 to 260 s each on 16 vCPUs (AMD EPYC, Intel Xeon).", "r²SCAN+rVV10 single point on a slab in our DFT code, with a search for lower electronic states, 2 runs (60 to 72 atoms): 90 to 94 s each on 16 vCPUs (AMD EPYC, Intel Xeon).", "optB88-vdW single point on a slab in our DFT code, with a search for lower electronic states, 2 runs (60 to 72 atoms): 35 to 38 s each on 16 vCPUs (AMD EPYC, Intel Xeon).", "RPBE single point on a slab in our DFT code, with a search for lower electronic states, 2 runs (60 to 72 atoms): 33 to 35 s each on 16 vCPUs (AMD EPYC, Intel Xeon).", "searches for saddles and their ends with a learned potential, and not DFT (72 atoms): 34 s on one shared H100.", "rev-vdW-DF2 force constants of an adsorbate by finite differences in our DFT code, 2 runs (72 atoms): 414 to 580 s each on 16 vCPUs (AMD EPYC)."]}